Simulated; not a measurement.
{"formula": "Ni2RhSe2", "space_group": "P-1", "property": "optical response and colour of a metal", "method": {"name": "r²SCAN", "program": "dft", "known_error": "In our tests on 21 metals, its reflectance near 633 nm missed the measured one by 4 percentage points in the median, but by 19 to 28 in copper, TiN and AuAl₂, and in an earlier test by 38 in VN."}, "notes": ["The spectrum is that of independent particles, without local fields or spin–orbit coupling. The free electrons' damping isn't calculated, but taken as 0.1 eV. The transitions between bands are smeared by 0.1 eV, and their lifetimes, which would smooth peaks and dips, are left out.", "A reflectance is a flat surface's at normal incidence, and the colour is that of its mirror reflection in daylight. They and ε are means over polarisations. The film is free-standing and has that mean ε, and the sunlight is AM1.5G. The sphere is far smaller than the wavelength, and a value for a range is a mean over photon energy.", "The lowest plasmon is taken as the first energy at which ε₁ rises through zero with an ε₂ under 2, or under 5 if that zero is sharp. The strongest peak of energy loss can lie far higher. Over 8 eV ε₁ often grazes zero, so the plasmon can be many eV wide, and another zero could have counted. Its energy hasn't been tested against measurement."], "values": {"unscreened_plasma_energy_of_free_electrons_eV": 3.0, "least_unscreened_plasma_energy_over_polarisations_eV": 2.58, "polarisation_of_plasmon_and_onset": "in the direction in which the crystal conducts best", "lowest_plasmon_eV": 20.68, "interband_onset_eV": null, "reflectance_percent": {"450 nm": 57, "550 nm": 61, "633 nm": 62, "650 nm": 62}, "permittivity_at_633_nm": {"ε1": -7.0, "ε2": 22}, "interband_ε2": {"0.5 eV": 86, "0.75 eV": 56, "1 eV": 44, "1.25 eV": 38, "1.5 eV": 32, "2 eV": 21, "3 eV": 8.7, "5 eV": 6.9}, "plasmonic_quality_−ε1/ε2_at_633_nm": 0.32, "colour_CIELAB": {"L*": 82, "a*": 0, "b*": 4, "C*": 4}, "sunlight_absorbed_by_an_opaque_piece_percent": 37, "daylight_through_a_10_nm_film_percent": 24, "width_of_hyperbolic_range_eV": 0.0, "absorption_of_a_small_sphere_in_water_um2_per_um3": {"400 to 700 nm": 20, "700 to 1350 nm": 4.2}, "mean_interband_ε2_from_800_to_2500_nm": 48}, "structure": {"cell": {"a": 5.364, "b": 5.815, "c": 6.097, "alpha": 116.29, "beta": 113.49, "gamma": 93.7}, "sites": [["Ni", "2i", 0.037, 0.2464, 0.2142], ["Ni", "2i", 0.4009, 0.0316, 0.7791], ["Rh", "2i", 0.2537, 0.4808, 0.0073], ["Se", "2i", 0.1659, 0.9079, 0.2908], ["Se", "2i", 0.3384, 0.6017, 0.6972]], "relaxed_in": "r²SCAN", "starting_structure": "a calculated one from the Alexandria database"}, "ground_state": {"method": "r²SCAN", "program": "dft", "energy_above_hull_meV_per_atom": 142, "magnetic_order": "none"}, "notes_on_the_results": {"notes": ["The free electrons' plasma energy is 3.00 eV (3.4 at 57° from a, 3.0 at 22° from c and 2.6 at 30° from b). The plasmon is given for light polarised in the direction in which the crystal conducts best. That polarisation's ε₁ first rises through zero at 4.03 eV, but with an ε₂ of 6.0 that is too damped to count as a plasmon. The lowest zero that is sharp, or has little loss, is the plasmon at 20.68 eV.", "Up to 8 eV, the mean ε₂ of the transitions between bands has a local peak of 7.6 at 5.6 eV. For light polarised in the direction in which the crystal conducts best, the ε₂ of the transitions between bands is already over 1 at 0.3 eV, the lowest energy that is looked at, so no onset is given. A clear window, in which it stays under 1 just above the plasmon, is looked for only where the plasmon lies under 5 eV.", "At 633 nm, depending on the polarisation, the reflectance runs from 58 to 66%, a contrast of 8 points.", "Between 0.5 and 5 eV, a small sphere of it in water absorbs with its most prominent peak at 3.68 eV, where its cross-section for each volume is 53 μm² per μm³ and ε is −1.8 + 5.2i for the polarisation that absorbs most. The sphere's plasmon needs ε₁ near −3.5 and a small ε₂.", "From 3.51 eV to 4.79 eV, ε₁ is negative for one polarisation and positive for another, and that is the widest of several such stretches. But to count as hyperbolic it has to be larger in size than ε₂ in both, and no such range is 0.05 eV wide. Within that stretch it comes nearest at 3.74 eV, where ε is −1.8 + 6.5i at 42° from b and 1.4 + 4.9i at 29° from c."]}, "run_times": {"this_property": ["r²SCAN single point with independent-particle optics (10 atoms, 441 k-points, 162 bands, k·p interpolation between the k-points): 3.2 min on 16 vCPUs (Intel Xeon)."]}}